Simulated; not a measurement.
{"formula": "Rh4In3Al", "space_group": "P4/mmm", "property": "relaxed structure and formation energy", "method": {"name": "r²SCAN", "program": "dft", "known_error": "On alloys and other crystals with few anions or none in our tests, it missed measured formation enthalpies by 0.05 eV per atom and volumes by 1.5% on average. Its competing phases and elements may have used one too. Put on one zero, their energies agreed within 0.13 meV per atom in nine of ten, but about one magnetic run in fifty ended in another state."}, "notes": ["A learned potential took the relaxation's first steps, and DFT finished it. No distortion of lower symmetry was looked for, except any that an order of spins or orbitals brings, so the crystal may be unstable against one.", "The hull is built from a list of measured and predicted phases of these elements, in the same method. Most of those were relaxed by a learned potential and then loosely by DFT, which in a few left the potential's cell as it was.", "In our tests the cohesive energies of 22 transition metals missed by 0.4 eV per atom on average, and a compound carries its elements' errors in proportion.", "The states at the Fermi level are averaged over about 0.1 eV.", "A label such as Rh1 counts that element's sites, in the structure's order.", "The formation energy is relative to fcc Rh, tetragonal In and fcc Al.", "Our list of phases has no other structure of this formula, so none was compared."], "structure": {"cell": {"a": 3.068, "c": 13.295}, "sites": [["Rh", "2g", 0, 0, 0.1314], ["Rh", "2g", 0, 0, 0.3912], ["In", "1c", 0.5, 0.5, 0], ["In", "2h", 0.5, 0.5, 0.2589], ["Al", "1d", 0.5, 0.5, 0.5]], "relaxed_in": "r²SCAN", "before_relaxation": {"source": "a calculated one from the Alexandria database", "space_group": "P4/mmm", "cell": {"a": 3.084, "c": 13.528}, "sites": [["Rh", "2g", 0, 0, 0.1314], ["Rh", "2g", 0, 0, 0.3922], ["In", "1c", 0.5, 0.5, 0], ["In", "2h", 0.5, 0.5, 0.2594], ["Al", "1d", 0.5, 0.5, 0.5]]}}, "values": {"formation_energy_eV_per_atom": -0.663, "energy_above_hull_meV_per_atom": 16, "cohesive_energy_eV_per_atom": 4.73, "band_gap_eV": 0.0, "states_at_fermi_level_per_eV_per_atom": 0.28, "unenhanced_sommerfeld_coefficient_mJ_per_K2_per_mol_of_atoms": 0.66, "density_g_per_cm3": 10.39, "volume_Å3_per_atom": 15.65, "magnetic_order": "none", "dimensions_of_bonding": 3, "is_polar": false, "nearest_neighbours_Å": {"Rh–Al": 2.61, "Rh–In": 2.75}, "neighbours": {"Rh1": "8 In (4 at 2.75 and 4 at 2.79 Å) and 4 Rh at 3.07 Å", "Rh2": "4 Al at 2.61 Å, 4 In at 2.79 Å and 5 Rh (1 at 2.89 and 4 at 3.07 Å)", "In1": "8 Rh at 2.79 Å and 4 In at 3.07 Å", "In2": "8 Rh (4 at 2.75 and 4 at 2.79 Å) and 4 In at 3.07 Å", "Al": "8 Rh at 2.61 Å [cube]"}, "shortest_distances_of_other_pairs_Å": {"Al–Al": 3.07, "In–Al": 3.2}, "lowest_mixture_of_other_formulas": [{"formula": "RhIn", "space_group": "Pm-3m", "share_of_atoms": 0.75, "formation_energy_eV_per_atom": -0.515, "structure_is_from": "the Materials Project"}, {"formula": "RhAl", "space_group": "Pm-3m", "share_of_atoms": 0.25, "formation_energy_eV_per_atom": -1.167, "structure_is_from": "the Materials Project"}], "energy_above_that_mixture_meV_per_atom": 16}, "notes_on_the_results": {"notes": ["The relaxed crystal is itself among the listed phases, one from Alexandria.", "No lower state came from starting with parallel spins.", "Its electrons could fill whole bands, but these overlap the next by at least 1.70 eV."]}, "run_times": {"relaxation_and_ground_state": ["The learned potential PET-MAD, first guess at the structure, which DFT may not use (8 atoms): 10 s on 4 vCPUs (Intel Xeon).", "r²SCAN single point, 5 runs (8 atoms): from 6 s (256 k-points, light settings) to 14 s (256 k-points, spin-polarised, light settings) on 4 vCPUs (AMD EPYC), summing to 49 s.", "r²SCAN relaxation (8 atoms, 288 k-points, 5 steps): 12 s on 4 vCPUs (AMD EPYC).", "r²SCAN relaxation (8 atoms, 768 k-points, 4 steps): 10 s on 16 vCPUs (AMD EPYC).", "r²SCAN single point with band energies (8 atoms, 324 k-points, bands at 198 k-points): 24 s on 4 vCPUs (AMD EPYC).", "Together these used 9.0 vCPU-minutes."]}}